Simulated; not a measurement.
{"formula": "Nb12Sn3Ge", "space_group": "Pmmm", "property": "optical response and colour of a metal", "method": {"name": "r²SCAN", "program": "dft", "known_error": "In our tests on 21 metals, its reflectance near 633 nm missed the measured one by 4 percentage points in the median, but by 19 to 28 in copper, TiN and AuAl₂, and in an earlier test by 38 in VN."}, "notes": ["The spectrum is that of independent particles, without local fields or spin–orbit coupling. The free electrons' damping isn't calculated, but taken as 0.1 eV. The transitions between bands are smeared by 0.1 eV, and their lifetimes, which would smooth peaks and dips, are left out.", "A reflectance is a flat surface's at normal incidence, and the colour is that of its mirror reflection in daylight. They and ε are means over polarisations. The film is free-standing and has that mean ε, and the sunlight is AM1.5G. The sphere is far smaller than the wavelength, and a value for a range is a mean over photon energy.", "The lowest plasmon is taken as the first energy at which ε₁ rises through zero with an ε₂ under 2, or under 5 if that zero is sharp. The strongest peak of energy loss can lie far higher. Over 8 eV ε₁ often grazes zero, so the plasmon can be many eV wide, and another zero could have counted. Its energy hasn't been tested against measurement."], "values": {"unscreened_plasma_energy_of_free_electrons_eV": 2.97, "least_unscreened_plasma_energy_over_polarisations_eV": 2.9, "polarisation_of_plasmon_and_onset": "none, as they are those of the mean ε", "lowest_plasmon_eV": 19.44, "interband_onset_eV": null, "reflectance_percent": {"450 nm": 53, "550 nm": 55, "633 nm": 56, "650 nm": 56}, "permittivity_at_633_nm": {"ε1": 2.2, "ε2": 25}, "interband_ε2": {"0.5 eV": 85, "0.75 eV": 53, "1 eV": 36, "1.25 eV": 38, "1.5 eV": 35, "2 eV": 25, "3 eV": 21, "5 eV": 9.6}, "colour_CIELAB": {"L*": 79, "a*": 0, "b*": 2, "C*": 2}, "sunlight_absorbed_by_an_opaque_piece_percent": 40, "daylight_through_a_10_nm_film_percent": 18, "width_of_hyperbolic_range_eV": 0.0, "absorption_of_a_small_sphere_in_water_um2_per_um3": {"400 to 700 nm": 11, "700 to 1350 nm": 4.2}, "mean_interband_ε2_from_800_to_2500_nm": 45}, "structure": {"cell": {"a": 5.258, "b": 5.263, "c": 10.551}, "sites": [["Nb", "2i", 0.2457, 0, 0], ["Nb", "2j", 0.2592, 0, 0.5], ["Nb", "2r", 0, 0.5, 0.1263], ["Nb", "2r", 0, 0.5, 0.3795], ["Nb", "4v", 0.5, 0.2558, 0.2583], ["Sn", "1f", 0.5, 0.5, 0], ["Sn", "2q", 0, 0, 0.2505], ["Ge", "1h", 0.5, 0.5, 0.5]], "relaxed_in": "r²SCAN", "starting_structure": "a calculated one from the Alexandria database"}, "ground_state": {"method": "r²SCAN", "program": "dft", "energy_above_hull_meV_per_atom": 18, "magnetic_order": "none"}, "notes_on_the_results": {"notes": ["The free electrons' plasma energy is 2.97 eV (3.0 along a, 3.0 along b and 2.9 along c). The mean ε₁ first rises through zero at 1.03 eV, but with an ε₂ of 36 that is too damped to count as a plasmon. The lowest zero that is sharp, or has little loss, is the plasmon at 19.44 eV.", "The mean ε₂ of the transitions between bands is already over 1 at 0.3 eV, the lowest energy that is looked at, so no onset is given. A clear window, in which it stays under 1 just above the plasmon, is looked for only where the plasmon lies under 5 eV.", "The absorption of a small sphere of it in water has no strong, clear peak between 0.5 and 5 eV, but rises to 56 μm² per μm³ by 5 eV. The sphere's plasmon needs ε₁ near −3.5 and a small ε₂.", "From 1.38 eV to 1.51 eV, ε₁ is negative for one polarisation and positive for another. But to count as hyperbolic it has to be larger in size than ε₂ in both, and no such range is 0.05 eV wide. Within that stretch it comes nearest at 1.44 eV, where ε is 1.7 + 37i along a, −1.7 + 37i along b and −1.9 + 37i along c."]}, "run_times": {"this_property": ["r²SCAN single point with independent-particle optics (16 atoms, 196 k-points, 98-point k-mesh for the optics, 254 bands, k·p interpolation between the k-points): 5.0 min on 4 vCPUs (AMD EPYC)."]}}